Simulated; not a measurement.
{"formula": "VNiAs2", "space_group": "Pnma", "property": "electric field gradients and quadrupole couplings", "method": {"name": "r²SCAN", "program": "our DFT code", "known_error": "In our tests on 74 crystals, 83 quadrupole couplings of various elements lay typically 10% from the measured ones, and within 25% four times in five, though small ones can be far off."}, "notes": ["The gradients are for atoms at rest. Vzz is the tensor's principal value of largest size. A coupling is the size of eQVzz/h, for the isotope's tabulated quadrupole moment Q (Stone, IAEA, INDC(NDS)-0833, 2021). A site's number counts its element's sites in the structure's order.", "The gradient at Ni is less sure than the known error says. In our repeats of gradients over 0.3 × 10²¹ V/m² that passed our other checks, our DFT code's and VASP's sizes differed by over a quarter at 17 of 48 sites of Ni and 12 of 44 of Ir, against 4% of all others."], "caution": "Some of these results are doubtful; see the notes after them.", "structure": {"cell": {"a": 5.485, "b": 3.377, "c": 12.166}, "sites": [["V", "4c", 0.0043, 0.25, 0.1707], ["Ni", "4c", 0.0103, 0.25, 0.4115], ["As", "4c", 0.1623, 0.25, 0.6974], ["As", "4c", 0.1898, 0.25, 0.9609]], "relaxed_in": "r²SCAN", "starting_structure": "a calculated one from the Alexandria database"}, "values": {"sites": {"V": {"Vzz_1e21_V_per_m2": -1.45, "asymmetry": 0.1, "isotope": "51V", "quadrupole_coupling_size_MHz": 1.83, "highest_NQR_line_MHz": 0.391}, "Ni": {"Vzz_1e21_V_per_m2": -2.53, "asymmetry": 0.4, "isotope": "61Ni", "quadrupole_coupling_size_MHz": 9.92, "highest_NQR_line_MHz": 5.09}, "As1": {"Vzz_1e21_V_per_m2": 9.13, "asymmetry": 0.52, "Vzz_axis": "at 46° to its shortest bond (to Ni)", "isotope": "75As", "quadrupole_coupling_size_MHz": 68.7, "highest_NQR_line_MHz": 35.9}, "As2": {"Vzz_1e21_V_per_m2": 11.3, "asymmetry": 0.69, "Vzz_axis": "at 74° to its shortest bond (to Ni)", "isotope": "75As", "quadrupole_coupling_size_MHz": 84.7, "highest_NQR_line_MHz": 45.5}}}, "ground_state": {"method": "r²SCAN", "program": "our DFT code", "energy_above_hull_meV_per_atom": 68, "magnetic_order": "none"}, "notes_on_the_results": {"notes": ["By Löwdin's projections, As1's p orbital along the axis of Vzz holds 1.17 electrons, and the two across it 1.26 each on average; As2's p orbital along the axis of Vzz holds 1.13 electrons, and the two across it 1.26 each on average. These counts move charge from anions to cations, so they compare only between sites with like neighbours, and to about 0.03 electron. In our tests an imbalance of under 0.2 electron followed the gradient poorly.", "At V and Ni, a coarser mesh of k-points may change the gradient by up to a quarter, or by 0.04 × 10²¹ V/m² where it is small."]}, "run_times": {"this_property": ["Our DFT code, r²SCAN single point with electric field gradients, 2 runs (16 atoms): 20 s (396 k-points) and 41 s (832 k-points) on 16 vCPUs (Intel Xeon).", "Our DFT code, r²SCAN single point (16 atoms, 396 k-points): 17 s on 16 vCPUs (AMD EPYC).", "Together these used 21 vCPU-minutes."]}}